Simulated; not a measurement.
{"formula": "Zr2SnSb3", "space_group": "P-4m2", "property": "optical response and colour of a metal", "method": {"name": "r²SCAN", "program": "dft", "known_error": "In our tests on 21 metals, its reflectance near 633 nm missed the measured one by 4 percentage points in the median, but by 19 to 28 in copper, TiN and AuAl₂, and in an earlier test by 38 in VN."}, "notes": ["The spectrum is that of independent particles, without local fields or spin–orbit coupling. The free electrons' damping isn't calculated, but taken as 0.1 eV. The transitions between bands are smeared by 0.1 eV, and their lifetimes, which would smooth peaks and dips, are left out.", "A reflectance is a flat surface's at normal incidence, and the colour is that of its mirror reflection in daylight. They and ε are means over polarisations. The film is free-standing and has that mean ε, and the sunlight is AM1.5G. The sphere is far smaller than the wavelength, and a value for a range is a mean over photon energy.", "The lowest plasmon is taken as the first energy at which ε₁ rises through zero with an ε₂ under 2, or under 5 if that zero is sharp. The strongest peak of energy loss can lie far higher. Over 8 eV ε₁ often grazes zero, so the plasmon can be many eV wide, and another zero could have counted. Its energy hasn't been tested against measurement."], "structure": {"cell": {"a": 4.072, "c": 8.767}, "sites": [["Zr", "2g", 0, 0.5, 0.2646], ["Sn", "1a", 0, 0, 0], ["Sb", "1b", 0.5, 0.5, 0], ["Sb", "2g", 0, 0.5, 0.6142]], "relaxed_in": "r²SCAN", "starting_structure": "a calculated one, made by putting other elements into a structure from the Materials Project or the Crystallography Open Database and relaxing it with the learned potential PET-OMat"}, "values": {"unscreened_plasma_energy_of_free_electrons_eV": 3.43, "least_unscreened_plasma_energy_over_polarisations_eV": 1.89, "polarisation_of_plasmon_and_onset": "across c", "lowest_plasmon_eV": 16.27, "interband_onset_eV": null, "reflectance_percent": {"450 nm": 53, "550 nm": 54, "633 nm": 51, "650 nm": 51}, "permittivity_at_633_nm": {"ε1": 14, "ε2": 22}, "interband_ε2": {"0.5 eV": 26, "0.75 eV": 22, "1 eV": 21, "1.25 eV": 15, "1.5 eV": 16, "2 eV": 22, "3 eV": 21, "5 eV": 12}, "colour_CIELAB": {"L*": 78, "a*": -2, "b*": 1, "C*": 2}, "sunlight_absorbed_by_an_opaque_piece_percent": 48, "daylight_through_a_10_nm_film_percent": 17, "width_of_hyperbolic_range_eV": 0.0, "absorption_of_a_small_sphere_in_water_um2_per_um3": {"400 to 700 nm": 9.2, "700 to 1350 nm": 4.2}, "mean_interband_ε2_from_800_to_2500_nm": 20}, "ground_state": {"method": "r²SCAN", "program": "dft", "energy_above_hull_meV_per_atom": 28, "magnetic_order": "none"}, "notes_on_the_results": {"notes": ["The free electrons' plasma energy is 3.43 eV (4.0 across c and 1.9 along c). The plasmon is given for light polarised across c, where the crystal conducts best. That polarisation's ε₁ first rises through zero at 0.85 eV, but with an ε₂ of 30 that is too damped to count as a plasmon. The lowest zero that is sharp, or has little loss, is the plasmon at 16.27 eV.", "Up to 8 eV, the mean ε₂ of the transitions between bands has a local peak of 26 at 2.2 eV. For light polarised across c, the ε₂ of the transitions between bands is already over 1 at 0.3 eV, the lowest energy that is looked at, so no onset is given. A clear window, in which it stays under 1 just above the plasmon, is looked for only where the plasmon lies under 5 eV.", "The absorption of a small sphere of it in water has no strong, clear peak between 0.5 and 5 eV, but rises to 42 μm² per μm³ by 5 eV. The sphere's plasmon needs ε₁ near −3.5 and a small ε₂.", "From 3.27 eV to 3.84 eV, ε₁ is negative for one polarisation and positive for another, and that is the widest of several such stretches. But to count as hyperbolic it has to be larger in size than ε₂ in both, and no such range is 0.05 eV wide. Within that stretch it comes nearest at 3.68 eV, where ε is 2.3 + 20i across c and −2.2 + 16i along c.", "The remaining notes are on the crystal's structure and ground state.", "The crystal lies 28 meV per atom above another structure of this formula, one from our own calculations in space group Pmc2_1."]}, "run_times": {"this_property": ["r²SCAN single point with independent-particle optics (6 atoms, 432 k-points, 93 bands, k·p interpolation between the k-points): 68 s on 4 vCPUs (AMD EPYC)."]}}